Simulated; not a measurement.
{"formula": "Ti2CS", "space_group": "P6_3/mmc", "property": "sound speeds, the Debye temperature, and rough estimates of the thermal conductivity", "method": {"name": "Christoffel's equation for sound, starting from the crystal as relaxed in LAK", "program": "VASP 6.6.1", "run_in": "LAK", "by_quantity": ["Debye temperature, longitudinal speed of sound, transverse speed of sound: LAK, from the elastic constants"], "in_general": "The elastic constants, from strained cells in the ground state's own method, give the speeds and the Debye temperature. Cahill's model gives the conductivity of a glass, and Slack's formula a rough one for the crystal, with no scattering calculated and the anharmonicity guessed from Poisson's ratio. In our test on 51 measured crystals, with r²SCAN's elastic constants, Slack's was typically off by a factor of 2.6, either way. The ground state's own program gives the stresses. Our own scripts fit the elastic constants to them, and apply the published formulas."}, "values": {"longitudinal_sound_speed_of_a_polycrystal_in_km/s": 8.98, "shear_sound_speed_of_a_polycrystal_in_km/s": 5.52, "Debye_mean_of_the_sound_speeds_in_km/s": 6.08, "highest_sound_speed_in_any_direction_in_km/s": 9.25, "lowest_sound_speed_in_any_direction_in_km/s": 5.21, "acoustic_impedance_of_a_polycrystal_in_MRayl": 40.9, "Debye_temperature_from_the_elastic_constants_in_K": 775, "least_lattice_thermal_conductivity_at_300_K_by_Cahill's_model_in_W/(m_K)": 1.45, "lattice_thermal_conductivity_at_300_K_by_Slack's_formula_in_W/(m_K)": null}, "structure": {"cell": {"a": 3.23, "c": 11.289}, "sites": [["Ti", "4f", "1/3", "2/3", 0.5986], ["C", "2a", 0, 0, 0], ["S", "2c", "1/3", "2/3", 0.25]], "relaxed_in": "LAK", "starting_structure": "a measured one from the Crystallography Open Database"}, "notes_on_the_results": {"notes": ["Sound, from the elastic constants by VASP's LAK: in a polycrystal 8.98 km/s lengthwise and 5.52 in shear, from a bulk modulus of 183 GPa, a shear modulus of 138 GPa and a density of 4.55 g/cm³. Its acoustic impedance is 40.9 MRayl.", "The three waves' speeds in km/s are 8.68, 5.91 and 5.21 along a; 9.07, 5.91 and 5.91 along c. Over all directions they range from 5.21 to 9.25.", "Debye temperature: 775 K, from a mean speed of 6.08 km/s, which is over the single crystal's directions and weights the slowest waves most.", "Cahill's model gives 1.45 W/(m K) at 300 K for the conductivity that its lattice would have as a glass, which is roughly the least that it could have.", "In LAK it is a metal, whose electrons carry and scatter heat, so Slack's estimate is left out."]}, "run_times": {"this_calculation": ["The learned potential PET-OMat, finite-difference Hessian to precondition DFT's relaxation, 4 runs (8 atoms): 10 to 12 s each on 4 vCPUs (AMD EPYC), summing to 42 s.", "VASP, LAK relaxation in a fixed cell for the elastic constants, 2 runs (8 atoms, 2,646 k-points, 3 steps): 5.2 to 6.5 min each on 16 vCPUs.", "VASP, LAK relaxation in a fixed cell for the elastic constants, 2 runs (8 atoms, 2,646 k-points, 3 steps): 12 to 19 min each on 32 vCPUs.", "Together these used 20 vCPU-hours."]}}